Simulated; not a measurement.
{"formula": "MgMo3S4", "space_group": "P-1", "property": "point defect", "of": {"defect": "S vacancy", "site": ["S", "2i", 0.402, 0.2061, 0.1441]}, "method": {"name": "r²SCAN supercell at one k-point, searched from several starting structures in PBEsol, corrected for its size, and set against HSE06's band edges", "program": "VASP 6.6.1, with our DFT code for the band edges and the permittivity, and pydefect 0.10.1 for the correction", "known_error": "Seven anion vacancies' levels were 0.6 eV from measured ones on average; formation energies were 0.5 eV off for Schottky and Frenkel pairs, nearly all in halides, and a like calculation of neutral oxygen vacancies was 0.8 eV off."}, "notes": ["The remaining notes are on the crystal's structure and ground state.", "The gap in r²SCAN is typically 20 to 30% too narrow, by our tests."], "caution": "Some of these results are doubtful; see the notes after them.", "structure": {"cell": {"a": 6.691, "b": 6.627, "c": 6.571, "alpha": 98.09, "beta": 90.94, "gamma": 100.07}, "sites": [["Mg", "2i", 0.1026, 0.291, -0.0169], ["Mo", "2i", 0.2359, 0.0313, 0.4164], ["Mo", "2i", 0.3962, 0.7282, 0.5411], ["Mo", "2i", 0.4562, 0.0957, 0.7694], ["S", "2i", 0.1128, 0.8767, 0.7312], ["S", "2i", 0.2101, 0.673, 0.2027], ["S", "2i", 0.2894, 0.3616, 0.636], ["S", "2i", 0.402, 0.2061, 0.1441]], "relaxed_in": "r²SCAN", "starting_structure": "a calculated one from the Materials Project"}, "values": {"host_band_gap_eV": 1.89, "stable_charges": [0, -1], "transition_levels": [{"charges": "0/-1", "above_valence_band_eV": 1.47, "below_conduction_band_eV": 0.42}], "formation_energy_with_fermi_level_at_valence_band_top_eV": {"0": 1.89, "-1": 3.36, "-2": 5.25, "-3": 7.58}, "formation_energy_with_fermi_level_in_mid_gap_eV": 1.89, "growth_for_these_energies": {"favours_the_defect": "most", "chemical_potentials_from_elements_at_0_K_eV": {"S": -1.51}, "in_equilibrium_with": ["elemental Mo", "solid MgS from the Materials Project"]}, "opposite_growth": {"chemical_potentials_from_elements_at_0_K_eV": {"S": -1.42}, "in_equilibrium_with": ["solid MgS from the Materials Project", "solid MoS₂ from the Materials Project"], "adds_to_formation_energy_eV": 0.08}, "unpaired_electrons": {"0": 0, "-1": 1}, "capture_of_a_carrier": {"charge_before": -1, "captures": "hole", "zero_phonon_line_eV": 1.47, "relaxation_energy_eV": 0.38, "mean_phonon_energy_meV": 16, "huang_rhys_factor": 23.0, "classical_barrier_to_nonradiative_capture_eV": 0.79, "emission_peak_if_radiative_eV": 1.09, "emission_width_at_300_K_eV": 0.33}}, "ground_state": {"method": "r²SCAN", "program": "our DFT code", "energy_above_hull_meV_per_atom": 0, "magnetic_order": "none"}, "notes_on_the_results": {"notes": ["Charges from +2 to −4 were calculated, in a supercell of 48 atoms whose images lie 9.5 Å apart. There, at one mean-value k-point, away from Γ, VASP relaxed 20 defect structures with PBEsol, and then, with r²SCAN, the best at each charge that the defect held. A relaxation stops, often at its first step in the second functional, once it is predicted to gain under 4 meV more in the first or 8 meV in the second, and that gain is counted. One that runs out of steps may have up to 50 meV left. The size correction (after Kumagai and Oba) uses a static permittivity of 15 to 26 by axis. Of three sites it is on the one that is lowest at a charge of 0, by 0.30 and 0.55 eV in PBEsol. Its other charges were started only there, and on another site its levels may differ. Of the four sites that S has, only three were calculated.", "Aligned by the mean electrostatic potential, HSE06's valence-band top lies 0.37 eV below r²SCAN's, and its conduction-band bottom 0.19 eV above r²SCAN's, whose gap is 1.33 eV with the supercell's settings. Unless it is said below, a deep level stays put while those edges move, so its depth changes by that edge's shift.", "At a charge of 0, its 4 nearest Mo (at first 2.40 to 2.52 Å away) move about 0.05 Å inwards, and its nearest Mg (at first 2.44 Å away) moves about 0.3 Å inwards. At a charge of −1, with one unpaired electron and 46% of the atoms' spin on one Mo, one Mg atom nearby moves 1.5 Å towards the site, and then has 2 S at 2.51 to 2.97 Å and 2 Mo at 2.87 to 2.95 Å.", "At a charge of −1 the defect can capture a hole from the valence-band top, which frees 1.47 eV. The atoms then move, by 7.0 amu^½ Å in mass-weighted distance, and give 0.38 eV to phonons, so the emission peaks at 1.09 eV. Of that relaxation, 0.05 eV is the correction for the cell's size, mostly for the ions' polarisation beyond it. The motion and its forces are only those within the cell. By the forces that set off that motion, the phonons' mean energy is 16 meV, and so the Huang–Rhys factor is 23. That makes the band 0.18 eV wide at half its height in the cold, and 0.33 eV at 300 K. The two states' parabolas cross 0.79 eV up, which is the classical barrier to capture without light. Any error in HSE06's gap passes into these energies. Stiff modes rule the phonons' mean energy, so the Huang–Rhys factor is a lower bound. In our tests in GaN, this method's emission peaks were 0.15 to 0.9 eV too low.", "These numbers aren't settled, and are only for information. With the Fermi level at the valence-band top, the formation energy came out at 10.34 eV at a charge of −4.", "At a charge of −3, where it isn't stable, the last carriers may be the band's own, which only so small a cell holds near the defect. Only the nearest neighbours are listed, so longer bonds may be left out.", "The remaining notes are on the crystal's structure and ground state.", "The crystal's relaxation moved far from the starting structure."]}, "run_times": {"this_property": ["Our DFT code, r²SCAN single point (16 atoms, 36 k-points): 9 s on 4 vCPUs (AMD EPYC).", "Our DFT code, HSE06 single point with band energies (16 atoms, 60 k-points, bands at 10 k-points): 6.1 min on 16 vCPUs (Intel Xeon).", "Our DFT code, r²SCAN single point with band energies (16 atoms, 80 k-points, bands at 4 k-points): 5 s on 16 vCPUs (AMD EPYC).", "Our DFT code, r²SCAN DFPT Γ-point phonons, permittivity and Born charges with their ground state (16 atoms, 90 k-points, further k-points of its own for the field's response): 74 s on 16 vCPUs (AMD EPYC).", "pydefect, finite-size charge corrections, 21 runs: 2 to 3 s each on 4 vCPUs, summing to 43 s.", "Its runs, timed or not, include those on the perfect crystal, and any on an element, but not those behind its hull of competing phases."]}}